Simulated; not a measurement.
{"formula": "NaFe(PO4)F", "space_group": "Pbcn", "property": "relaxed structure and formation energy", "method": {"name": "r²SCAN+U (U = 2.5 eV on Fe)", "program": "dft", "known_error": "On oxides and halides with a U in our tests, it missed measured formation enthalpies by 0.03 eV per atom and volumes by 1% on average. Its competing phases and elements may have used any of our builds. Put on one zero, their energies agreed within 0.13 meV per atom in nine of ten, but about one magnetic run in fifty ended in another state."}, "notes": ["The hull is built from a list of measured and predicted phases of these elements, in the same method. Most of those were relaxed by a learned potential and then loosely by DFT, which in a few left the potential's cell as it was.", "The energies of the metals with a U, and of O₂, F₂ and Cl₂, each have a shift that is fitted to measured formation enthalpies.", "In our tests on fluorides of Cr and Co, the method favoured the metal's higher valence by about 0.2 eV per metal atom, which bears on the energy above the hull.", "A label such as O1 counts that element's sites, in the structure's order.", "The formation energy is relative to bcc Na, Fe's fitted energy, black P (measured enthalpies usually start from red P or else from white P, which lies higher), O₂'s fitted energy and F₂'s fitted energy.", "A real form can lie above another if it is made at high pressure or temperature. DFT can also misrank two forms, as r²SCAN puts rutile above anatase, and hcp Co above bcc.", "Its gap is called direct or indirect in the zone of the magnetic cell, which is twice as large as the crystal's primitive cell and folds its bands.", "In our tests on oxides, the gap in r²SCAN with a U missed measured ones by 0.5 eV on average, and was about as often too wide as too narrow.", "r²SCAN+U can choose the wrong magnetic order, or give one to a crystal that really has none."], "structure": {"cell": {"a": 5.091, "b": 14.116, "c": 11.387}, "sites": [["Na", "8d", 0.2407, 0.2524, 0.1591], ["Fe", "8d", 0.2155, 0.0218, 0.6672], ["P", "8d", 0.1995, 0.3882, 0.9049], ["O", "8d", 0.0959, 0.411, 0.6173], ["O", "8d", 0.1441, 0.0299, 0.345], ["O", "8d", 0.2304, 0.2073, 0.3567], ["O", "8d", 0.2546, 0.3926, 0.038], ["F", "4c", 0, 0.4126, 0.25], ["F", "4c", 0, 0.8763, 0.25]], "relaxed_in": "r²SCAN+U (U = 2.5 eV on Fe)", "before_relaxation": {"source": "a measured one from the Crystallography Open Database", "space_group": "Pbcn", "cell": {"a": 5.129, "b": 14.085, "c": 11.404}, "sites": [["Na", "8d", 0.248, 0.2492, 0.1575], ["Fe", "8d", 0.229, 0.0198, 0.6686], ["P", "8d", 0.1986, 0.3865, 0.9072], ["O", "8d", 0.0924, 0.4051, 0.6193], ["O", "8d", 0.134, 0.0358, 0.3482], ["O", "8d", 0.223, 0.2118, 0.3587], ["O", "8d", 0.244, 0.3884, 0.041], ["F", "4c", 0, 0.4092, 0.25], ["F", "4c", 0, 0.8977, 0.25]]}}, "values": {"formation_energy_eV_per_atom": -2.394, "energy_above_hull_meV_per_atom": 48, "band_gap_eV": 2.67, "gap_is_direct": true, "least_direct_gap_eV": 2.67, "density_g_per_cm3": 3.13, "volume_Å3_per_atom": 12.79, "magnetic_order": "antiferromagnetic", "kind_of_order_is_decided_in_this_method": true, "net_moment_μB_per_formula_unit": 0.0, "dimensions_of_bonding": 3, "is_polar": false, "nearest_neighbours_Å": {"P–O": 1.5, "Fe–O": 1.91, "Fe–F": 1.96, "Na–O": 2.34}, "neighbours": {"Na": "5 O at 2.34 to 2.77 Å and 2 F at 2.42 and 2.77 Å", "Fe": "4 O at 1.91 to 2.18 Å and 2 F at 1.96 and 2.04 Å [FeO₄F₂ octahedron, uneven bonds, angles 74 to 105°]", "P": "4 O (1 at 1.50, 1 at 1.54 and 2 at 1.56 Å)", "O1 and O4": "1 P at 1.54 to 1.56 Å, 1 Fe at 1.91 to 1.92 Å (P–O–Fe 134 to 143°) and 1 Na at 2.41 to 2.50 Å", "O2": "1 P at 1.56 Å and 2 Fe at 1.98 and 2.18 Å", "O3": "1 P at 1.50 Å and 3 Na (1 at 2.34, 1 at 2.49 and 1 at 2.77 Å)", "F1": "2 Fe at 1.96 Å (124° apart) and 2 Na at 2.77 Å", "F2": "2 Fe at 2.04 Å (90° apart) and 2 Na at 2.42 Å"}, "shortest_distances_of_other_pairs_Å": {"Fe–Fe": 2.89, "Na–Fe": 3.2, "Na–Na": 3.21}, "lowest_mixture_of_other_formulas": [{"formula": "Na3Fe2(PO4)2F3", "space_group": "P4_2/mbc", "share_of_atoms": 0.75, "formation_energy_eV_per_atom": -2.5, "structure_is_from": "the Materials Project"}, {"formula": "FePO4", "space_group": "P-1", "share_of_atoms": 0.25, "formation_energy_eV_per_atom": -2.197, "structure_is_from": "the Materials Project"}], "energy_above_that_mixture_meV_per_atom": 31}, "measured": ["The calculation began from the structure of COD 4127196 (doi:10.1021/jacs.7b12644).", "Measured: volume 12.87 Å³/atom (293 K, diffraction)."], "notes_on_the_results": {"notes": ["DFT reaches this structure both by itself and after a learned potential has taken the relaxation's first steps. No distortion of lower symmetry was looked for, except any that an order of spins or orbitals brings, so the crystal may be unstable against one.", "Through its 5 O and 2 F, Na shares faces with 2 Na and 1 Fe, an edge with 1 P, and corners with 2 Na, 3 Fe and 3 P. Through its 4 O and 2 F, Fe shares faces with 1 Na and 1 Fe, and corners with 3 Na, 1 Fe (Fe–F–Fe 124°) and 4 P. Through its 4 O, P shares an edge with 1 Na, and corners with 3 Na and 4 Fe.", "The crystal lies 48 meV per atom above another structure of this formula, one from our own calculations in space group C2/c. That structure has a formation energy of −2.442 eV per atom and 11.4 Å³ per atom, and is listed with 16 atoms in its primitive cell. On its own mesh of k-points, that structure's gap is 2.6 eV in r²SCAN+U (a full calculation may find another magnetic order, and a gap that differs by about 1 eV).", "The FePO₄ in the mixture lies 17 meV per atom below a measured form, which is in space group P3_121 (COD 1518115).", "The relaxed crystal is itself among the listed phases, and the Materials Project or the COD lists a sample in its space group.", "Occupations of the d shells' natural orbitals, out of 1 for each spin, with U = 2.5 eV on Fe: Fe, majority 1.00 × 2, 0.99 × 3 and minority 0.23, 0.21, 0.11, 0.09, 0.07."]}, "run_times": {"relaxation_and_ground_state": ["The learned potential PET-OMat, first guess at the structure, which DFT may not use (64 atoms): 20 s on 4 vCPUs (AMD EPYC).", "r²SCAN+U single point, 40 runs (spin-polarised): from 11 s (64 atoms, 12 k-points, light settings) to 91 s (128 atoms, 24 k-points) on 16 vCPUs, summing to 17 min.", "r²SCAN+U single point (64 atoms, 12 k-points, light settings): 38 s on 4 vCPUs (AMD EPYC).", "r²SCAN+U relaxation, 3 runs (spin-polarised, 6 steps): from 36 s (64 atoms, 12 k-points) to 67 s (128 atoms, 6 k-points) on 16 vCPUs (AMD EPYC), summing to 2.4 min.", "r²SCAN+U single point with band energies, 2 runs (128 atoms, 24 k-points, spin-polarised): 2.5 min (bands at 25 k-points) and 3.0 min (bands at 34 k-points) on 16 vCPUs (AMD EPYC).", "Together these used 6.6 vCPU-hours."]}}